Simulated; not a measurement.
{"formula": "YNiSi3", "space_group": "I4mm", "property": "optical response and colour of a metal", "method": {"name": "r²SCAN", "program": "dft", "known_error": "In our tests on 21 metals, its reflectance near 633 nm missed the measured one by 4 percentage points in the median, but by 19 to 28 in copper, TiN and AuAl₂, and in an earlier test by 38 in VN."}, "notes": ["The spectrum is that of independent particles, without local fields or spin–orbit coupling. The free electrons' damping isn't calculated, but taken as 0.1 eV. The transitions between bands are smeared by 0.1 eV, and their lifetimes, which would smooth peaks and dips, are left out.", "A reflectance is a flat surface's at normal incidence, and the colour is that of its mirror reflection in daylight. They and ε are means over polarisations. The film is free-standing and has that mean ε, and the sunlight is AM1.5G. The sphere is far smaller than the wavelength, and a value for a range is a mean over photon energy.", "The lowest plasmon is taken as the first energy at which ε₁ rises through zero with an ε₂ under 2, or under 5 if that zero is sharp. The strongest peak of energy loss can lie far higher. Over 8 eV ε₁ often grazes zero, so the plasmon can be many eV wide, and another zero could have counted. Its energy hasn't been tested against measurement."], "values": {"unscreened_plasma_energy_of_free_electrons_eV": 5.08, "least_unscreened_plasma_energy_over_polarisations_eV": 3.43, "polarisation_of_plasmon_and_onset": "across c", "lowest_plasmon_eV": 17.31, "interband_onset_eV": null, "reflectance_percent": {"450 nm": 58, "550 nm": 57, "633 nm": 57, "650 nm": 57}, "permittivity_at_633_nm": {"ε1": 1.7, "ε2": 26}, "interband_ε2": {"0.5 eV": 59, "0.75 eV": 42, "1 eV": 38, "1.25 eV": 30, "1.5 eV": 28, "2 eV": 25, "3 eV": 20, "5 eV": 11}, "colour_CIELAB": {"L*": 80, "a*": 1, "b*": -1, "C*": 1}, "sunlight_absorbed_by_an_opaque_piece_percent": 39, "daylight_through_a_10_nm_film_percent": 17, "width_of_hyperbolic_range_eV": 0.0, "absorption_of_a_small_sphere_in_water_um2_per_um3": {"400 to 700 nm": 11, "700 to 1350 nm": 4.3}, "mean_interband_ε2_from_800_to_2500_nm": 38}, "structure": {"cell": {"a": 4.105, "c": 9.313}, "sites": [["Y", "2a", 0, 0, 0], ["Ni", "2a", 0, 0, 0.3499], ["Si", "2a", 0, 0, 0.5904], ["Si", "4b", 0, 0.5, 0.2429]], "relaxed_in": "r²SCAN", "starting_structure": "a calculated one from the Open Quantum Materials Database"}, "ground_state": {"method": "r²SCAN", "program": "dft", "energy_above_hull_meV_per_atom": 98, "magnetic_order": "none"}, "notes_on_the_results": {"notes": ["The free electrons' plasma energy is 5.08 eV (5.7 across c and 3.4 along c). The plasmon is given for light polarised across c, where the crystal conducts best. With the transitions between bands, the lowest plasmon lies at 17.31 eV, where that polarisation's ε₁ rises through zero and ε₂, with the free electrons' part, is 0.27.", "Up to 8 eV, the mean ε₂ of the transitions between bands has a local peak of 60 at 0.5 eV. For light polarised across c, the ε₂ of the transitions between bands is already over 1 at 0.3 eV, the lowest energy that is looked at, so no onset is given. A clear window, in which it stays under 1 just above the plasmon, is looked for only where the plasmon lies under 5 eV.", "At 633 nm, by axis, ε is −1.5 + 26i across c and 8.1 + 25i along c. Depending on the polarisation, it reflects 59% across c and 53% along c, a contrast of 6 points.", "The absorption of a small sphere of it in water has no strong, clear peak between 0.5 and 5 eV, but rises to 48 μm² per μm³ by 5 eV. The sphere's plasmon needs ε₁ near −3.5 and a small ε₂.", "From 0.47 eV to 3.17 eV, ε₁ is negative for one polarisation and positive for another. But to count as hyperbolic it has to be larger in size than ε₂ in both, and no such range is 0.05 eV wide. Within that stretch it comes nearest at 1.16 eV, where ε is −12 + 37i across c and 8.4 + 25i along c.", "The remaining notes are on the crystal's structure and ground state.", "The crystal lies 98 meV per atom above another structure of this formula, one from the Materials Project in space group Cmmm."]}, "run_times": {"this_property": ["r²SCAN single point with independent-particle optics (5 atoms, 864 k-points, 57 bands, k·p interpolation between the k-points): 49 s on 4 vCPUs (Intel Xeon)."]}}